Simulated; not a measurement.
{"formula": "Sc6Ni2Sn", "space_group": "Immm", "property": "relaxed structure and formation energy", "method": {"name": "r²SCAN", "program": "dft", "known_error": "On alloys and other crystals with few anions or none in our tests, it missed measured formation enthalpies by 0.05 eV per atom and volumes by 1.5% on average. Its competing phases and elements may have used any of our builds. Put on one zero, their energies agreed within 0.13 meV per atom in nine of ten, but about one magnetic run in fifty ended in another state."}, "notes": ["A learned potential took the relaxation's first steps, and DFT finished it. No distortion of lower symmetry was looked for, except any that an order of spins or orbitals brings, so the crystal may be unstable against one.", "The values with spin–orbit coupling rest on a further run, with no atom moved. All the others leave it out.", "The hull is built from a list of measured and predicted phases of these elements, in the same method. Most of those were relaxed by a learned potential and then loosely by DFT, which in a few left the potential's cell as it was.", "In our tests the cohesive energies of 22 transition metals missed by 0.4 eV per atom on average, and a compound carries its elements' errors in proportion.", "The states at the Fermi level are averaged over about 0.1 eV.", "A label such as Sc1 counts that element's sites, in the structure's order.", "The formation energy is relative to hcp Sc (ferromagnetic in r²SCAN, unlike the real metal; the moments lower that metal by about 40 meV per Sc atom), ferromagnetic fcc Ni and grey Sn.", "Our list of phases has no other structure of this formula, so none was compared.", "r²SCAN puts grey tin, the reference for Sn, about 0.1 eV per atom too far below white tin, the metal (against the real difference in Mehl et al., arXiv:2010.07168). So a metal's formation energy can be about 0.1 eV too high for each Sn atom, as our fit to measured intermetallics also finds, with a wide scatter. That changes its energy above the hull only where elemental Sn is a competing phase."], "structure": {"cell": {"a": 8.808, "b": 8.937, "c": 9.377}, "sites": [["Sc", "8l", 0, 0.2852, 0.2303], ["Sc", "8m", 0.1998, 0, 0.1762], ["Sc", "8n", 0.2953, 0.3154, 0], ["Ni", "4g", 0, 0.1435, 0], ["Ni", "4i", 0, 0, 0.3687], ["Sn", "2b", 0, 0.5, 0.5], ["Sn", "2d", 0.5, 0, 0.5]], "relaxed_in": "r²SCAN", "before_relaxation": {"source": "a calculated one from the Alexandria database", "space_group": "Immm", "cell": {"a": 8.814, "b": 8.938, "c": 9.452}, "sites": [["Sc", "8l", 0, 0.2876, 0.2334], ["Sc", "8m", 0.1994, 0, 0.1768], ["Sc", "8n", 0.2929, 0.3143, 0], ["Ni", "4g", 0, 0.1461, 0], ["Ni", "4i", 0, 0, 0.3705], ["Sn", "2b", 0, 0.5, 0.5], ["Sn", "2d", 0.5, 0, 0.5]]}}, "values": {"formation_energy_eV_per_atom": -0.448, "energy_above_hull_meV_per_atom": 13, "cohesive_energy_eV_per_atom": 4.53, "band_gap_eV": 0.0, "states_at_fermi_level_per_eV_per_atom": 0.52, "unenhanced_sommerfeld_coefficient_mJ_per_K2_per_mol_of_atoms": 1.22, "density_g_per_cm3": 4.55, "volume_Å3_per_atom": 20.5, "magnetic_order": "none", "formation_energy_with_spin_orbit_eV_per_atom": -0.448, "band_gap_with_spin_orbit_eV": 0.0, "states_at_fermi_level_with_spin_orbit_per_eV_per_atom": 0.52, "dimensions_of_bonding": 3, "is_polar": false, "nearest_neighbours_Å": {"Ni–Ni": 2.46, "Sc–Ni": 2.5, "Sc–Sn": 2.89}, "neighbours": {"Sc1": "2 Ni at 2.50 and 2.86 Å, 2 Sn at 2.89 and 3.18 Å and 8 Sc at 3.14 to 3.39 Å", "Sc2": "3 Ni (1 at 2.52 and 2 at 2.73 Å), 1 Sn at 3.12 Å and 10 Sc at 3.14 to 3.52 Å", "Sc3": "3 Ni (2 at 2.74 and 1 at 3.02 Å), 2 Sn at 3.08 and 3.35 Å and 10 Sc at 3.23 to 3.61 Å", "Ni1": "8 Sc (2 at 2.50, 4 at 2.73 and 2 at 3.02 Å), 1 Ni at 2.56 Å and 1 Sn at 3.19 Å", "Ni2": "1 Ni at 2.46 Å and 8 Sc (2 at 2.52, 4 at 2.74 and 2 at 2.86 Å)", "Sn1": "12 Sc (4 at 3.12, 4 at 3.18 and 4 at 3.35 Å) [icosahedron]", "Sn2": "8 Sc (4 at 2.89 and 4 at 3.08 Å) and 2 Ni at 3.19 Å"}, "lowest_mixture_of_other_formulas": [{"formula": "Sc12Ni5Sn", "space_group": "Immm", "share_of_atoms": 0.8, "formation_energy_eV_per_atom": -0.408, "structure_is_from": "Alexandria"}, {"formula": "Sc5Sn3", "space_group": "P6_3/mcm", "share_of_atoms": 0.133, "formation_energy_eV_per_atom": -0.753, "structure_is_from": "the Materials Project"}, {"formula": "Sc3Sn", "space_group": "P6_3/mmc", "share_of_atoms": 0.067, "formation_energy_eV_per_atom": -0.509, "structure_is_from": "the Materials Project"}], "energy_above_that_mixture_meV_per_atom": 13}, "notes_on_the_results": {"notes": ["The relaxed crystal is itself among the listed phases, one built by analogy with a form of Lu₆Ni₂Sn.", "No lower state came from starting with parallel or opposed spins."]}, "run_times": {"relaxation_and_ground_state": ["The learned potential PET-OMat, first guess at the structure, which DFT may not use (18 atoms): 10 s on 4 vCPUs (Intel Xeon).", "r²SCAN single point, 2 runs (18 atoms): 35 s (96 k-points, light settings) and 55 s (3×3×3 k-mesh, spin-polarised) on 4 vCPUs (Intel Xeon).", "r²SCAN single point, 9 runs (18 atoms): from 12 s to 50 s (both of those: 96 k-points, spin-polarised, light settings) on 16 vCPUs, summing to 3.3 min.", "r²SCAN relaxation (18 atoms, 108 k-points, 5 steps): 23 s on 16 vCPUs (Intel Xeon).", "r²SCAN single point with band energies (18 atoms, 5×5×5 k-mesh, bands at 102 k-points): 14 s on 16 vCPUs (AMD EPYC).", "r²SCAN single point with density of states (18 atoms, 4×4×4 k-mesh, 8×8×8 k-mesh for the density of states): 13 s on 16 vCPUs (AMD EPYC).", "r²SCAN+SOC single point with density of states (18 atoms, 4×4×4 k-mesh, 8×8×8 k-mesh for the density of states): 55 s on 16 vCPUs (AMD EPYC).", "Together these used 88 vCPU-minutes."]}}